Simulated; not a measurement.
{"formula": "NiAsSe", "space_group": "P2_13", "property": "surface energy and work function", "of": {"face": "(2 1 0)", "termination": "half a plane of Ni, with AsSe at 0.98 Å beneath it as cut"}, "method": {"name": "r²SCAN on a slab", "program": "dft", "known_error": "In our r²SCAN tests, work functions were 0.2 eV too low on average and up to 0.7 (37 faces of 16 crystals), and five elements' mean surface energies within 21% of measurement; compounds' are untested."}, "notes": ["The slab has no spin, so any moment that Ni would take up at the face is left out.", "The surface stress is rough: in our test on one face of a metal, it went from 0.8 to 1.9 N/m with the mesh and the thickness.", "The cut leaves half of one plane on each side, and a face that ends in a whole plane can have very different values.", "The cut breaks 7.9 Ni–As (2.41 Å), 5.2 Ni–Se (2.45 Å) and 2.6 As–Se (2.45 Å) bonds per nm², for the two new faces together.", "The slab is bare and stoichiometric. A learned potential (PET-OMat) chose its cut and starting positions, from which r²SCAN relaxed it. A reconstruction may have been missed, and no other thickness was tried."], "caution": "Some of these results are doubtful; see the notes after them.", "values": {"surface_energy_J_per_m2": 0.7, "work_function_eV": 5.0, "tensile_surface_stress_averaged_over_directions_N_per_m": 0.1, "outer_atoms_move_out_from_slab_middle_A": {"Ni": -1.28}}, "structure": {"cell": {"a": 5.843}, "sites": [["Ni", "4a", 0.0041, 0.0041, 0.0041], ["As", "4a", 0.6218, 0.6218, 0.6218], ["Se", "4a", 0.3795, 0.3795, 0.3795]], "relaxed_in": "r²SCAN", "starting_structure": "a measured one from the Crystallography Open Database", "slab": {"atoms": 96, "thickness_A": 10.5, "surface_cell": {"a": 11.69, "b": 13.06, "gamma": 90.0}}}, "ground_state": {"method": "r²SCAN", "program": "dft", "energy_above_hull_meV_per_atom": 0, "magnetic_order": "none"}, "notes_on_the_results": {"notes": ["Relaxing forms new Ni–As bonds of 2.31 Å in place of severed ones.", "It moves Ni atoms by up to 1.4 Å, so the values are of a face that has rearranged, and may no longer end as it was cut.", "Another cut of this face gives 0.81 J/m²."]}, "run_times": {"this_property": ["The learned potential PET-OMat, first guess at the structure, which DFT may not use (12 atoms): 10 s on 4 vCPUs (AMD EPYC).", "The learned potential PET-OMat, screening and relaxations of candidate slabs, 3 runs (at most 112 atoms): from 78 s (1 face) to 4.2 min (8 faces) on 16 vCPUs (AMD EPYC), summing to 7.5 min.", "r²SCAN relaxation in a fixed cell, 6 runs (cell with vacuum): from 59 s (24 atoms, 49 k-points, 6 steps) to 4.4 min (96 atoms, 12 k-points, 6 steps) on 16 vCPUs (AMD EPYC), summing to 14 min.", "r²SCAN single point, 11 runs: from 35 s (12 atoms, 1,200 k-points) to 3.0 min (96 atoms, 25 k-points, cell with vacuum) on 16 vCPUs (AMD EPYC), summing to 16 min.", "Together these used 10 vCPU-hours.", "These runs were for 6 cuts of its faces together."]}}